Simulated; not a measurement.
{"formula": "Y2Rh2Sn", "space_group": "Immm", "property": "relaxed structure and formation energy", "method": {"name": "r²SCAN", "program": "dft", "known_error": "On alloys and other crystals with few anions or none in our tests, it missed measured formation enthalpies by 0.05 eV per atom and volumes by 1.5% on average. Its competing phases and elements may have used any of our builds. Put on one zero, their energies agreed within 0.13 meV per atom in nine of ten, but about one magnetic run in fifty ended in another state."}, "notes": ["A learned potential took the relaxation's first steps, and DFT finished it. No distortion of lower symmetry was looked for, except any that an order of spins or orbitals brings, so the crystal may be unstable against one.", "The values with spin–orbit coupling rest on a further run, with no atom moved. All the others leave it out.", "The hull is built from a list of measured and predicted phases of these elements, in the same method. Most of those were relaxed by a learned potential and then loosely by DFT, which in a few left the potential's cell as it was.", "In our tests the cohesive energies of 22 transition metals missed by 0.4 eV per atom on average, and a compound carries its elements' errors in proportion.", "The states at the Fermi level are averaged over about 0.1 eV.", "The formation energy is relative to hcp Y (ferromagnetic in r²SCAN, unlike the real metal; the moments lower that metal by about 40 meV per Y atom), fcc Rh and grey Sn.", "r²SCAN puts grey tin, the reference for Sn, about 0.1 eV per atom too far below white tin, the metal (against the real difference in Mehl et al., arXiv:2010.07168). So a metal's formation energy can be about 0.1 eV too high for each Sn atom, as our fit to measured intermetallics also finds, with a wide scatter. That changes its energy above the hull only where elemental Sn is a competing phase."], "values": {"formation_energy_eV_per_atom": -0.9, "energy_above_hull_meV_per_atom": 20, "cohesive_energy_eV_per_atom": 5.38, "band_gap_eV": 0.0, "states_at_fermi_level_per_eV_per_atom": 0.69, "unenhanced_sommerfeld_coefficient_mJ_per_K2_per_mol_of_atoms": 1.62, "density_g_per_cm3": 7.85, "volume_Å3_per_atom": 21.25, "magnetic_order": "none", "formation_energy_with_spin_orbit_eV_per_atom": -0.898, "band_gap_with_spin_orbit_eV": 0.0, "states_at_fermi_level_with_spin_orbit_per_eV_per_atom": 0.69, "dimensions_of_bonding": 3, "is_polar": false, "nearest_neighbours_Å": {"Rh–Rh": 2.65, "Rh–Sn": 2.71, "Y–Rh": 2.93}, "neighbours": {"Y": "6 Rh (2 at 2.93 and 4 at 3.07 Å), 4 Sn (2 at 3.29 and 2 at 3.38 Å) and 1 Y at 3.41 Å", "Rh": "2 Rh at 2.65 and 3.19 Å, 2 Sn at 2.71 Å and 6 Y (2 at 2.93 and 4 at 3.07 Å)", "Sn": "4 Rh at 2.71 Å and 8 Y (4 at 3.29 and 4 at 3.38 Å) [distorted icosahedron]"}, "lowest_mixture_of_other_formulas": [{"formula": "YRhSn", "space_group": "P-62m", "share_of_atoms": 0.6, "formation_energy_eV_per_atom": -0.951, "structure_is_from": "the Materials Project"}, {"formula": "YRh", "space_group": "Pm-3m", "share_of_atoms": 0.4, "formation_energy_eV_per_atom": -0.874, "structure_is_from": "the Materials Project"}], "energy_above_that_mixture_meV_per_atom": 20}, "structure": {"cell": {"a": 4.378, "b": 5.836, "c": 8.316}, "sites": [["Y", "4i", 0, 0, 0.2952], ["Rh", "4g", 0, 0.273, 0], ["Sn", "2b", 0, 0.5, 0.5]], "relaxed_in": "r²SCAN", "before_relaxation": {"source": "a calculated one from the Alexandria database", "space_group": "Immm", "cell": {"a": 4.409, "b": 5.862, "c": 8.359}, "sites": [["Y", "4i", 0, 0, 0.295], ["Rh", "4g", 0, 0.2735, 0], ["Sn", "2b", 0, 0.5, 0.5]]}}, "notes_on_the_results": {"notes": ["Another structure of this formula, one from Alexandria in space group C2/c, lies 8 meV per atom below the crystal. That structure has a formation energy of −0.909 eV per atom and 21.3 Å³ per atom, and is listed with 10 atoms in its primitive cell. On its own mesh of k-points, that structure's gap is zero in r²SCAN.", "No lower state came from starting with parallel or opposed spins."]}, "run_times": {"relaxation_and_ground_state": ["The learned potential PET-MAD, first guess at the structure, which DFT may not use (5 atoms): 14 s on 4 vCPUs (Intel Xeon).", "r²SCAN single point, 9 runs: from 4 s (5 atoms, 288 k-points, light settings) to 12 s (5 atoms, 864 k-points) on 4 vCPUs (AMD EPYC), summing to 70 s.", "r²SCAN single point, 2 runs (10 atoms, 144 k-points, spin-polarised, light settings): 8 to 10 s each on 16 vCPUs (Intel Xeon).", "r²SCAN relaxation (5 atoms, 432 k-points, 6 steps): 9 s on 4 vCPUs (AMD EPYC).", "r²SCAN single point with band energies (5 atoms, 576 k-points, bands at 348 k-points): 7 s on 16 vCPUs (Intel Xeon).", "r²SCAN single point with density of states (5 atoms, 256 k-points, 2,048-point k-mesh for the density of states): 8 s on 4 vCPUs (AMD EPYC).", "r²SCAN+SOC single point with density of states (5 atoms, 256 k-points, 2,048-point k-mesh for the density of states): 33 s on 16 vCPUs (Intel Xeon).", "Together these used 22 vCPU-minutes."]}}